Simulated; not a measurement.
{"series": "N in place of the Ge on the dangling bonds in a stack of Al₂O₃ on Ge(001)", "what_changes": "the site", "about": "These values are gathered from the members' own records, and the series may have further members that aren't given here. A pair of members is compared in the methods that have both. The methods disagree on it if two put it in opposite orders, each by more than any stated margin, and it's otherwise too close to tell if one is within that margin. Signs are counted likewise. A percentage is null where the mean size is within the margin. Agreement between methods doesn't show that they're right.", "quantities": [{"quantity": "the energy that passivation takes up, in eV, with atoms exchanged with their elements and the Fermi level at mid-gap in Ge"}, {"quantity": "the level 0/−1 with the passivant, in eV over the valence edge of Ge", "methods_and_checks": ["Plane-wave PAW DFT, with waves that fade out about a cutoff of 510 eV and end at 561, the one k-point (¼, ¼, ¼) and 0.01 eV of Gaussian smearing. The meta-GGA r²SCAN and the screened hybrid HSE06 each relaxed all the atoms, at a fixed lattice. The learned potential PET-MAD proposed the forms. Each defect is in its lowest held charge, and a group such as OH is whole unless a note says otherwise. A layer's band edges are calculated apart, in the same functional on a k-mesh, and lined up by the potential at its inner atoms. They are the bulk material's, and lack a thin layer's confinement, though a monolayer's are those of the lone sheet. A crystal's have r²SCAN's shift from spin–orbit coupling, which nothing else has, and a glass's lie in the tails of its bands. Against 10 measured activation energies of H₂'s reaction with dangling bonds and of the H's loss, with zero-point terms, HSE06 was 0.35 eV off on average (16% of their size). That missed our marks, but beat predicting no change between like cases. The others' mean misses were: HISS 0.36 eV (17%), r²SCAN 0.39 eV (18%). At the Si and Ge of a channel, its barriers counted from H₂ in the gas were on average 0.33 eV too low (21%), and its energies to free an H atom 0.48 eV too high (18%). Some of the measured barriers count from H₂ dissolved in the oxide, which could move that first error by 0.1 eV (6%) either way. Those are all in Si, SiGe, SiC or SiO₂, and no other material's, passivant's or step's energy was checked. r²SCAN's anharmonic X–H stretches were on average 2.6% from 12 measured ones, some of them on free surfaces. That failed our check, as it did no better between like cases than predicting no change. Against 10 measured levels of dangling bonds at Si and SiC under SiO₂, HSE06 was 0.58 eV off on average (28% of the gap). That failed our check, as it did no better between like cases than predicting no change. On Si its +1/0 levels were on average 0.31 eV too low (28%), and its 0/−1 levels 0.13 eV too high (12%). On SiC those of a C adatom over a second-layer C, which may not be the measured centre, were 2.01 eV too high (62%). Against 46 measured levels of main-group defects in bulk crystals, placed in the middle of such stacks' channels, HSE06 gave a value for 43, and was 0.13 eV off on average (7% of the gap). That missed our marks, but beat predicting no change between like cases. Against 24 measured levels of transition metals placed likewise, HSE06 was 0.18 eV off on average (13% of the gap). That passed our check. Against 9 measured levels in insulators, which are less surely assigned, HSE06 gave a value for 7, and was 0.54 eV off on average (8% of the insulator's calculated gap), mostly too low. That missed our marks, but beat predicting no change between like cases. Against 36 measured valence offsets at insulators, HSE06 was 0.73 eV off on average (36% of their size), mostly too low. That missed our marks, but beat predicting no change between like cases. HSE06's isotropic hyperfine couplings were a median of 22% from 9 measured ones. That missed our marks, but beat predicting no change between like cases. For Al₂O₃ on Ge(001), the HSE06 barrier for holes from Ge into amorphous Al₂O₃, as a mean over its interfaces, is 0.90 eV (28%) under one laboratory's measurement. "], "members": [{"member": "a dangling bond on Ge, backed by three Ge, at H104, 0.3 Å into the Ge from interface 1, the upper (001) face of Ge under Al₂O₃", "note": "With the passivant: In HSE06's charge +2 the defect's rebonding has left Ge86 short of a bond, about 4 Å away and 1.7 Å into the Ge from interface 1, the upper (001) face of Ge under Al₂O₃. A carrier on such an atom counts as staying at the defect, but the place given and the model of the images don't follow it there. With the passivant: In HSE06's charge −1 the unpaired carrier is diffuse, with 36% of its spin near the defect and at most 6% on any atom, and the level 0/−1 lies near or past a band edge. So that may be a shallow state which this small cell confines, and whose depth it can't give.", "HSE06": 0.61, "HISS": 0.91, "TASK": 0.65}, {"member": "a dangling bond on Ge, backed by three Ge, at H116, 0.5 Å into the Ge from interface 2, the lower (001) face of Ge under Al₂O₃", "note": "With the passivant: In HSE06's charge −1 the unpaired carrier is diffuse, with 41% of its spin near the defect and at most 9% on any atom, and the level 0/−1 lies near or past a band edge. So that may be a shallow state which this small cell confines, and whose depth it can't give.", "HSE06": 0.59, "HISS": 0.88, "TASK": 0.63, "r²SCAN": 0.29}], "agreement": {"margin": 0.05, "HISS against HSE06": {"on_each_member's_sign": {"agree": 2, "disagree": 0}, "on_each_pair's_order": {"agree": 0, "disagree": 0, "too_close_to_tell": 1}, "mean_difference": 0.295, "mean_absolute_difference_as_percent_of_the_mean_size": 49.2, "mean_absolute_difference_in_changes_between_members_as_percent_of_their_mean_size": null}, "TASK against HSE06": {"on_each_member's_sign": {"agree": 2, "disagree": 0}, "on_each_pair's_order": {"agree": 0, "disagree": 0, "too_close_to_tell": 1}, "mean_difference": 0.04, "mean_absolute_difference_as_percent_of_the_mean_size": 6.7, "mean_absolute_difference_in_changes_between_members_as_percent_of_their_mean_size": null}}}, {"quantity": "the level −1/−2 with the passivant, in eV over the valence edge of Ge", "methods_and_checks": ["Plane-wave PAW DFT, with waves that fade out about a cutoff of 510 eV and end at 561, the one k-point (¼, ¼, ¼) and 0.01 eV of Gaussian smearing. The meta-GGA r²SCAN and the screened hybrid HSE06 each relaxed all the atoms, at a fixed lattice. The learned potential PET-MAD proposed the forms. Each defect is in its lowest held charge, and a group such as OH is whole unless a note says otherwise. A layer's band edges are calculated apart, in the same functional on a k-mesh, and lined up by the potential at its inner atoms. They are the bulk material's, and lack a thin layer's confinement, though a monolayer's are those of the lone sheet. A crystal's have r²SCAN's shift from spin–orbit coupling, which nothing else has, and a glass's lie in the tails of its bands. Against 10 measured activation energies of H₂'s reaction with dangling bonds and of the H's loss, with zero-point terms, HSE06 was 0.35 eV off on average (16% of their size). That missed our marks, but beat predicting no change between like cases. The others' mean misses were: HISS 0.36 eV (17%), r²SCAN 0.39 eV (18%). At the Si and Ge of a channel, its barriers counted from H₂ in the gas were on average 0.33 eV too low (21%), and its energies to free an H atom 0.48 eV too high (18%). Some of the measured barriers count from H₂ dissolved in the oxide, which could move that first error by 0.1 eV (6%) either way. Those are all in Si, SiGe, SiC or SiO₂, and no other material's, passivant's or step's energy was checked. r²SCAN's anharmonic X–H stretches were on average 2.6% from 12 measured ones, some of them on free surfaces. That failed our check, as it did no better between like cases than predicting no change. Against 10 measured levels of dangling bonds at Si and SiC under SiO₂, HSE06 was 0.58 eV off on average (28% of the gap). That failed our check, as it did no better between like cases than predicting no change. On Si its +1/0 levels were on average 0.31 eV too low (28%), and its 0/−1 levels 0.13 eV too high (12%). On SiC those of a C adatom over a second-layer C, which may not be the measured centre, were 2.01 eV too high (62%). Against 46 measured levels of main-group defects in bulk crystals, placed in the middle of such stacks' channels, HSE06 gave a value for 43, and was 0.13 eV off on average (7% of the gap). That missed our marks, but beat predicting no change between like cases. Against 24 measured levels of transition metals placed likewise, HSE06 was 0.18 eV off on average (13% of the gap). That passed our check. Against 9 measured levels in insulators, which are less surely assigned, HSE06 gave a value for 7, and was 0.54 eV off on average (8% of the insulator's calculated gap), mostly too low. That missed our marks, but beat predicting no change between like cases. Against 36 measured valence offsets at insulators, HSE06 was 0.73 eV off on average (36% of their size), mostly too low. That missed our marks, but beat predicting no change between like cases. HSE06's isotropic hyperfine couplings were a median of 22% from 9 measured ones. That missed our marks, but beat predicting no change between like cases. For Al₂O₃ on Ge(001), the HSE06 barrier for holes from Ge into amorphous Al₂O₃, as a mean over its interfaces, is 0.90 eV (28%) under one laboratory's measurement. "], "members": [{"member": "a dangling bond on Ge, backed by three Ge, at H104, 0.3 Å into the Ge from interface 1, the upper (001) face of Ge under Al₂O₃", "note": "With the passivant: In HSE06's charge +2 the defect's rebonding has left Ge86 short of a bond, about 4 Å away and 1.7 Å into the Ge from interface 1, the upper (001) face of Ge under Al₂O₃. A carrier on such an atom counts as staying at the defect, but the place given and the model of the images don't follow it there. With the passivant: In HSE06's charge −1 the unpaired carrier is diffuse, with 36% of its spin near the defect and at most 6% on any atom, and the level 0/−1 lies near or past a band edge. So that may be a shallow state which this small cell confines, and whose depth it can't give.", "HSE06": 0.71, "HISS": 1.03}, {"member": "a dangling bond on Ge, backed by three Ge, at H116, 0.5 Å into the Ge from interface 2, the lower (001) face of Ge under Al₂O₃", "note": "With the passivant: In HSE06's charge −1 the unpaired carrier is diffuse, with 41% of its spin near the defect and at most 9% on any atom, and the level 0/−1 lies near or past a band edge. So that may be a shallow state which this small cell confines, and whose depth it can't give.", "HSE06": 0.66, "HISS": 0.98, "TASK": 0.74}], "agreement": {"margin": 0.05, "HISS against HSE06": {"on_each_member's_sign": {"agree": 2, "disagree": 0}, "on_each_pair's_order": {"agree": 0, "disagree": 0, "too_close_to_tell": 1}, "mean_difference": 0.32, "mean_absolute_difference_as_percent_of_the_mean_size": 46.7, "mean_absolute_difference_in_changes_between_members_as_percent_of_their_mean_size": null}}}]}